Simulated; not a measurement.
{"formula": "Rb3Ca2Br3Cl4", "space_group": "Immm", "property": "relaxed structure and formation energy", "method": {"name": "r²SCAN+rVV10", "program": "dft"}, "notes": ["A learned potential took the relaxation's first steps, and DFT finished it. No distortion of lower symmetry was looked for, except any that an order of spins or orbitals brings, so the crystal may be unstable against one.", "The hull is built from a list of measured and predicted phases of these elements, in the same method. Most of those were relaxed by a learned potential and then loosely by DFT, which in a few left the potential's cell as it was.", "A label such as Rb1 counts that element's sites, in the structure's order.", "The formation energy is relative to bcc Rb, fcc Ca, solid Br₂ and Cl₂ molecules.", "Our list of phases has no other structure of this formula, so none was compared.", "The gap of a halide in r²SCAN+rVV10 is typically 25 to 35% too narrow, by our tests."], "values": {"formation_energy_eV_per_atom": -2.374, "energy_above_hull_meV_per_atom": 45, "cohesive_energy_eV_per_atom": 3.76, "band_gap_eV": 5.06, "gap_is_direct": false, "least_direct_gap_eV": 5.28, "density_g_per_cm3": 2.92, "volume_Å3_per_atom": 34.08, "magnetic_order": "none", "dimensions_of_bonding": 3, "is_polar": false, "nearest_neighbours_Å": {"Ca–Cl": 2.65, "Ca–Br": 2.81, "Rb–Cl": 3.18, "Rb–Br": 3.56}, "neighbours": {"Rb1": "8 Br (4 at 3.76 and 4 at 3.86 Å) and 4 Cl at 3.98 Å [RbBr₈Cl₄ cuboctahedron]", "Rb2": "7 Cl (1 at 3.18, 2 at 3.57 and 4 at 3.89 Å) and 2 Br at 3.56 Å", "Ca": "3 Cl (1 at 2.65 and 2 at 2.66 Å) and 3 Br (2 at 2.81 and 1 at 2.88 Å) [CaCl₃Br₃ octahedron, angles 86 to 94°]", "Br1 and Br2": "2 Ca at 2.81 to 2.88 Å (171 to 180° apart) and 4 Rb at 3.56 to 3.86 Å", "Cl1": "1 Ca at 2.65 Å and 5 Rb (1 at 3.18 and 4 at 3.89 Å)", "Cl2": "2 Ca at 2.66 Å (178° apart) and 4 Rb (2 at 3.57 and 2 at 3.98 Å)"}, "lowest_mixture_of_other_formulas": [{"formula": "RbCaCl3", "space_group": "Pnma", "share_of_atoms": 0.556, "formation_energy_eV_per_atom": -2.646, "structure_is_from": "Alexandria"}, {"formula": "Rb4CaBr6", "space_group": "R-3c", "share_of_atoms": 0.306, "formation_energy_eV_per_atom": -2.101, "structure_is_from": "Alexandria"}, {"formula": "RbCaBr3", "space_group": "Cmcm", "share_of_atoms": 0.139, "formation_energy_eV_per_atom": -2.219, "structure_is_by_analogy": true}], "energy_above_that_mixture_meV_per_atom": 45}, "structure": {"cell": {"a": 5.309, "b": 5.604, "c": 27.485}, "sites": [["Rb", "2a", 0, 0, 0], ["Rb", "4i", 0, 0, 0.1832], ["Ca", "4i", 0, 0, 0.3952], ["Br", "2c", 0.5, 0.5, 0], ["Br", "4j", 0.5, 0, 0.0968], ["Cl", "4i", 0, 0, 0.2987], ["Cl", "4j", 0.5, 0, 0.3972]], "relaxed_in": "r²SCAN+rVV10", "before_relaxation": {"source": "a calculated one from the Alexandria database", "space_group": "Immm", "cell": {"a": 5.412, "b": 5.726, "c": 28.003}, "sites": [["Rb", "2a", 0, 0, 0], ["Rb", "4i", 0, 0, 0.1845], ["Ca", "4i", 0, 0, 0.3952], ["Br", "2c", 0.5, 0.5, 0], ["Br", "4j", 0.5, 0, 0.0974], ["Cl", "4i", 0, 0, 0.2997], ["Cl", "4j", 0.5, 0, 0.3962]]}}, "notes_on_the_results": {"notes": ["Through its 3 Br and 3 Cl, Ca shares corners with 5 Ca (Ca–Cl/Br–Ca 171 to 180°). That count leaves out Rb.", "No moments survive from a start with parallel spins.", "The band gap is indirect, from the zone-boundary point k = (0.5, 0.5, 0) to Γ. The least direct gap lies at Γ. Here k is in the reciprocal axes of the conventional cell."], "on_the_method": {"known_error": "On compounds with a large volume per atom in our tests, it missed measured formation enthalpies by 0.06 eV per atom and volumes by 1.7% on average. Its competing phases and elements may have used any of our builds. Put on one zero, their energies agreed within 0.13 meV per atom in nine of ten, but about one magnetic run in fifty ended in another state."}}, "run_times": {"relaxation_and_ground_state": ["The learned potential PET-MAD, first guess at the structure, which DFT may not use (12 atoms): 12 s on 4 vCPUs (AMD EPYC).", "r²SCAN+rVV10 single point, 2 runs (12 atoms): 14 s (25 k-points, spin-polarised) and 29 s (100 k-points) on 4 vCPUs (Intel Xeon).", "r²SCAN+rVV10 relaxation (12 atoms, 25 k-points, 5 steps): 27 s on 4 vCPUs (Intel Xeon).", "r²SCAN+rVV10 single point with band energies (12 atoms, 25 k-points, bands at 47 k-points): 12 s on 16 vCPUs (Intel Xeon).", "r²SCAN+rVV10 single point with band energies (12 atoms, 25 k-points, bands at 9 k-points): 10 s on 4 vCPUs (Intel Xeon).", "Together these used 9.3 vCPU-minutes."]}}